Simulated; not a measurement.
{"formula": "BaZn2(BO3)2", "space_group": "P2_12_12_1", "property": "electric field gradients and quadrupole couplings", "method": {"name": "r²SCAN", "program": "dft", "known_error": "In our tests on 74 crystals, 83 quadrupole couplings of various elements lay typically 10% from the measured ones, and within 25% four times in five, though small ones can be far off."}, "notes": ["The gradients are for atoms at rest. Vzz is the tensor's principal value of largest size. A coupling is the size of eQVzz/h, for the isotope's tabulated quadrupole moment Q (Stone, IAEA, INDC(NDS)-0833, 2021). A site's number counts its element's sites in the structure's order.", "The remaining notes are on the crystal's structure and ground state.", "The gap in r²SCAN is typically 20 to 30% too narrow, by our tests."], "caution": "Some of these results are doubtful; see the notes after them.", "values": {"sites": {"Ba": {"Vzz_1e21_V_per_m2": 8.33, "asymmetry": 0.22, "isotope": "137Ba", "quadrupole_coupling_size_MHz": 47.5, "highest_NQR_line_MHz": 24.0}, "Zn1": {"Vzz_1e21_V_per_m2": -3.4, "asymmetry": 0.72, "isotope": "67Zn", "quadrupole_coupling_size_MHz": 10.0, "highest_NQR_line_MHz": 2.78}, "Zn2": {"Vzz_1e21_V_per_m2": 3.59, "asymmetry": 0.61, "isotope": "67Zn", "quadrupole_coupling_size_MHz": 10.6, "highest_NQR_line_MHz": 2.99}, "B1": {"Vzz_1e21_V_per_m2": 2.67, "asymmetry": 0.28, "Vzz_axis": "at 90° to its shortest bond (to O)", "isotope": "11B", "quadrupole_coupling_size_MHz": 2.62, "highest_NQR_line_MHz": 1.33}, "B2": {"Vzz_1e21_V_per_m2": 2.73, "asymmetry": 0.28, "Vzz_axis": "at 89° to its shortest bond (to O)", "isotope": "11B", "quadrupole_coupling_size_MHz": 2.68, "highest_NQR_line_MHz": 1.35}, "O1": {"Vzz_1e21_V_per_m2": -7.57, "asymmetry": 0.6, "isotope": "17O", "quadrupole_coupling_size_MHz": 4.69, "highest_NQR_line_MHz": 1.33}, "O2": {"Vzz_1e21_V_per_m2": 5.87, "asymmetry": 0.62, "isotope": "17O", "quadrupole_coupling_size_MHz": 3.64, "highest_NQR_line_MHz": 1.02}, "O3": {"Vzz_1e21_V_per_m2": -6.53, "asymmetry": 0.72, "isotope": "17O", "quadrupole_coupling_size_MHz": 4.05, "highest_NQR_line_MHz": 1.12}, "O4": {"Vzz_1e21_V_per_m2": 5.43, "asymmetry": 0.63, "isotope": "17O", "quadrupole_coupling_size_MHz": 3.36, "highest_NQR_line_MHz": 0.945}, "O5": {"Vzz_1e21_V_per_m2": -7.97, "asymmetry": 0.51, "isotope": "17O", "quadrupole_coupling_size_MHz": 4.93, "highest_NQR_line_MHz": 1.41}, "O6": {"Vzz_1e21_V_per_m2": 6.46, "asymmetry": 0.94, "isotope": "17O", "quadrupole_coupling_size_MHz": 4.0, "highest_NQR_line_MHz": 1.07}}}, "structure": {"cell": {"a": 4.922, "b": 9.307, "c": 12.131}, "sites": [["Ba", "4a", 0.0306, 0.1047, 0.271], ["Zn", "4a", 0.0473, 0.1302, 0.6052], ["Zn", "4a", 0.0497, 0.3417, 0.0314], ["B", "4a", 0.0303, 0.166, 0.8337], ["B", "4a", 0.0598, 0.4105, 0.5067], ["O", "4a", 0.0372, 0.8342, 0.9054], ["O", "4a", 0.0867, 0.9386, 0.0861], ["O", "4a", 0.0997, 0.5932, 0.748], ["O", "4a", 0.1219, 0.7495, 0.5926], ["O", "4a", 0.1692, 0.5394, 0.0128], ["O", "4a", 0.1922, 0.8335, 0.3425]], "relaxed_in": "r²SCAN", "starting_structure": "a measured one from the Crystallography Open Database"}, "ground_state": {"method": "r²SCAN", "program": "dft", "energy_above_hull_meV_per_atom": 5, "magnetic_order": "none"}, "notes_on_the_results": {"notes": ["By Löwdin's projections, B1's p orbital along the axis of Vzz holds 0.55 electrons, and the two across it 0.64 each on average; B2's p orbital along the axis of Vzz holds 0.55 electrons, and the two across it 0.64 each on average. These counts move charge from anions to cations, so they compare only between sites with like neighbours, and to about 0.03 electron. In our tests an imbalance of under 0.2 electron followed the gradient poorly.", "Where the asymmetry is near 1, Vzz's sign and axis say little."]}, "run_times": {"this_property": ["r²SCAN single point with electric field gradients (44 atoms, 72 k-points): 26 s on 16 vCPUs (AMD EPYC).", "r²SCAN single point (44 atoms, 72 k-points): 53 s on 16 vCPUs (AMD EPYC).", "Together these used 21 vCPU-minutes."]}}